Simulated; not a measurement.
{"formula": "HgZnSeS", "space_group": "R3m", "property": "Seebeck coefficient against doping and temperature", "of": {"carriers": "electrons"}, "method": {"name": "Boltzmann equation at a constant relaxation time, on r²SCAN's bands with spin–orbit coupling and without rVV10", "program": "The DFT code and BoltzTraP2 26.3.1", "known_error": "In our tests on 18 doped crystals with gaps under 1 eV in r²SCAN, it missed 76 measured coefficients by 24 μV/K in the median, and nine in ten by under 100."}, "notes": ["BoltzTraP2 interpolated the bands from 226 k-points that symmetry leaves distinct, and misses further points near the edges by about 1 meV.", "Each mass is that of one parabolic band with as many electrons and the same conductivity or Seebeck coefficient. Those are of the electrons alone, and count the undoped crystal's own among them.", "The values without an axis are for grains of all orientations side by side.", "While one sign of carrier conducts, the coefficient depends on how the relaxation time changes with energy, and not on its length. The second set of values has scattering in proportion to the density of states, which in doped crystals missed measurements by more, nearly always falling short, and sometimes had the wrong sign.", "The highest power factor is sought among the dopings of 10¹⁷ to 10²¹ per cm³ that give the coefficient the carriers' own sign, and leave the Fermi level within 0.5 eV of the gap.", "Doping only moves the Fermi level in the static crystal's bands, which is crude at 10²¹ per cm³. Phonon drag and polarons are left out, and whether the crystal can be so doped or so heated isn't calculated.", "The remaining notes are on the crystal's structure and ground state.", "Without spin–orbit coupling, a narrow gap in r²SCAN+rVV10 of a compound of Sb, Te, Hg or Tl can be too wide as well as too narrow."], "caution": "Some of these results are doubtful; see the notes after them.", "values": {"net_doping_per_cm3": [1e+18, 1e+19, 1e+20, 1e+21], "seebeck_coefficient_microvolt_per_K": {"300 K": [-178, -58, null, null], "600 K": [-269, -112, null, null], "900 K": [-285, -157, null, null]}, "seebeck_coefficient_with_scattering_by_density_of_states_microvolt_per_K": {"300 K": [-125, -22, null, null], "600 K": [-204, -54, null, null], "900 K": [-240, -87, null, null]}, "seebeck_coefficient_by_axis_microvolt_per_K": {"a": {"300 K": [-178, -57, null, null], "600 K": [-268, -111, null, null], "900 K": [-279, -156, null, null]}, "c": {"300 K": [-179, -59, null, null], "600 K": [-271, -114, null, null], "900 K": [-297, -160, null, null]}}, "conductivity_over_relaxation_time_1e18_per_ohm_m_s": {"300 K": [0.31, 2.4, null, null], "600 K": [0.27, 2.3, null, null], "900 K": [0.3, 2.1, null, null]}, "conductivity_over_relaxation_time_by_axis_1e18_per_ohm_m_s": {"a": {"300 K": [0.31, 2.4, null, null], "600 K": [0.27, 2.3, null, null], "900 K": [0.3, 2.1, null, null]}, "c": {"300 K": [0.31, 2.5, null, null], "600 K": [0.28, 2.4, null, null], "900 K": [0.3, 2.2, null, null]}}, "undoped_seebeck_coefficient_microvolt_per_K": {"600 K": -382, "900 K": -241}, "undoped_seebeck_coefficient_with_scattering_by_density_of_states_microvolt_per_K": {"600 K": -483, "900 K": -308}, "undoped_seebeck_coefficient_by_axis_microvolt_per_K": {"a": {"600 K": -354, "900 K": -221}, "c": {"600 K": -441, "900 K": -283}}, "undoped_conductivity_over_relaxation_time_1e18_per_ohm_m_s": {"600 K": 0.011, "900 K": 0.15}, "undoped_conductivity_over_relaxation_time_by_axis_1e18_per_ohm_m_s": {"a": {"600 K": 0.011, "900 K": 0.15}, "c": {"600 K": 0.011, "900 K": 0.14}}, "undoped_carriers_of_each_sign_per_cm3": {"600 K": 3.5e+16, "900 K": 5.3e+17}, "fermi_level_above_the_conduction_band_bottom_eV": {"300 K": [0.03, 0.18, null, null], "600 K": [-0.02, 0.16, null, null], "900 K": [-0.08, 0.13, null, null]}, "conductivity_mass_in_electron_masses": {"300 K": [0.09, 0.12, null, null], "600 K": [0.1, 0.12, null, null], "900 K": [0.12, 0.13, null, null]}, "seebeck_mass_in_electron_masses": {"300 K": [0.079, 0.092, null, null], "600 K": [0.086, 0.096, null, null], "900 K": [0.094, 0.1, null, null]}, "highest_power_factor_over_relaxation_time_1e10_W_per_m_K2_s": {"300 K": 1.0, "600 K": 2.9, "900 K": 5.4}, "doping_at_that_power_factor_per_cm3": {"300 K": 2e+18, "600 K": 7e+18, "900 K": 2e+19}, "seebeck_coefficient_at_that_power_factor_microvolt_per_K": {"300 K": -132, "600 K": -131, "900 K": -125}, "gap_of_these_bands_eV": 0.61}, "structure": {"cell": {"a": 4.069, "c": 20.016}, "sites": [["Hg", "3a", 0, 0, 0], ["Zn", "3a", 0, 0, 0.4971], ["Se", "3a", 0, 0, 0.8687], ["S", "3a", 0, 0, 0.3819]], "relaxed_in": "r²SCAN+rVV10", "starting_structure": "a calculated one from the Alexandria database"}, "ground_state": {"method": "r²SCAN+rVV10", "program": "dft", "energy_above_hull_meV_per_atom": 84, "magnetic_order": "none"}, "notes_on_the_results": {"notes": ["The undoped crystal's own electrons and holes change the coefficient by 10 μV/K or more up to 10¹⁸ per cm³ at 900 K, and the second set's often at heavier doping and lower temperature too. Those values hang on the gap, and on giving electrons and holes the same relaxation time. r²SCAN usually makes a gap too narrow. HSE06 gives these bands a gap of 1.18 eV.", "The bands have a gap of 0.61 eV, against a gap of 0.65 eV without spin–orbit coupling.", "Within 0.3 eV of their bottom, the conduction bands have minima at Γ (one valley).", "The undoped values hang on the gap, and the coefficient above all on the assumption that electrons and holes have the same relaxation time. At 600 K they hold only for a perfect crystal, since a real one's defects can outnumber so few carriers. At 300 K the gap is too wide for the sums to give them.", "A null Seebeck coefficient at one doping is where the Fermi level would lie over 0.5 eV beyond the gap, which wasn't calculated."]}, "run_times": {"this_property": ["r²SCAN single point, 2 runs (4 atoms): 4 s (108 k-points) and 5 s (500 k-points) on 4 vCPUs.", "r²SCAN single point with band energies, 2 runs (4 atoms, 256 k-points): 4 s (bands at 3 k-points) and 31 s (bands at 150 k-points) on 4 vCPUs (AMD EPYC).", "r²SCAN+SOC single point with band energies, 3 runs (4 atoms, 196 k-points): from 17 s (bands at 87 k-points) to 25 s (bands at 89 k-points) on 4 vCPUs, summing to 63 s.", "r²SCAN+SOC single point with band energies (4 atoms, 196 k-points, bands at 16 k-points): 10 s on 16 vCPUs (AMD EPYC).", "BoltzTraP2, band interpolation and Boltzmann transport (4 atoms, 12 bands, 226 irreducible k-points): 20 s on 4 vCPUs (AMD EPYC).", "BoltzTraP2, band interpolation and search for valleys (4 atoms, 12 bands, 226 irreducible k-points): 29 s on 4 vCPUs (Intel Xeon).", "Together these used 13 vCPU-minutes."]}}